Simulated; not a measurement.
{"property": "capture of carriers at a defect's level", "host": "β-Si₃N₄", "formula": "Si3N4", "space_group": "P6_3/m", "defect": "Al on a site of Si next to Mg on a site of Si", "symbol": "Al_Si–Mg_Si", "level": "(-2/-3)", "series": ["Capture at the levels of Al_Si–Mg_Si in β-Si₃N₄", "Capture at the (-2/-3) level of Al_Si in β-Si₃N₄, alone and with a neighbouring defect", "Capture at the (-2/-3) level of Mg_Si in β-Si₃N₄, alone and with a neighbouring defect"], "method": "Every value is calculated by DFT, and not measured, in our plane-wave PAW DFT code. Each is under its method's name: the screened hybrid HSE06; DD-r²SCAN, which is r²SCAN with a share of 1/ε∞ = 0.248 of unscreened exact exchange; the middle-range hybrid HISS; or plain r²SCAN, whose gap is too narrow. The cell has 168 sites, on r²SCAN's lattice, with one mean-value k-point and smooth cutoffs centred on 480 eV (HSE06 and HISS) and 510 eV (DD-r²SCAN and r²SCAN). Each charge's start came from a search of many sites, shapes and spins in r²SCAN and HSE06, on an earlier build. HSE06 relaxed those starts. To find two states that a downhill path joins, one charge's structure is then given the other charge and relaxed. Each method relaxed both states at those spins, and followed each along the line through the minima, with closed shells kept unpolarised. Lower electronic states were searched for at both minima's structures, and not at the other points. The points take a looser SCF tolerance than the default, which moved a test's energy by under 0.2 meV. Where the carrier leaves its orbital on the defect, the difference of the two curves is extended as a straight line. Levels have Kumagai and Oba's correction (Phys. Rev. B 89, 195205), and count from that method's own band edges. The ions beyond the cell are added, as a second vibration that a point charge displaces, to the relaxation energies, Huang–Rhys factors, light, barriers and cross-sections. Cross-sections follow Alkauskas, Yan and Van de Walle (Phys. Rev. B 90, 075202), on each method's anharmonic curves. All take HSE06's electron–phonon coupling with the bands within 26 meV of the edge, uncorrected for the cell's charge, and a point charge's Sommerfeld factor at HSE06's harmonic mean mass. That analysis is by our own code. There is no spin–orbit coupling, dispersion term, vibrational entropy or narrowing of the gap by vibrations.", "lab_check": {"result": "This kind missed most of the marks that were set before it was compared with measurements. Only its levels passed. The figures are HSE06's, mostly for Si, Ge and GaN, and no gate oxide or silicon nitride was checked.", "levels": "Passed in HSE06 and DD-r²SCAN, and missed in the other two. 55 of 57 were found, and missed by 0.13 eV on average (10% of the gap), and by up to 0.67. DD-r²SCAN's missed by 0.13, HISS's by 0.18 and r²SCAN's by 0.28. Differences within a host missed by 0.14 eV, which is 90% of their mean size, though those over 0.2 eV had the right sign in 93% of pairs. The only three in oxides (Ga₂O₃ and ZnO) were all about 0.4 eV too shallow (34 to 71% of their depth). HSE06's gaps of GaN and AlN are 8% too narrow, and the other hybrids' 5 to 16% too wide. Oxides' gaps may be further off.", "relaxation_energies": "Missed. 20 were too large by 0.17 eV on average (53% of the measured mean), as an offset and not a factor, and the other hybrids' were larger still. In GaN about 0.07 eV of that comes from how the measured ones are defined. Changes within a host were good to 28%, and those over 0.1 eV had the right sign in 96% of pairs. Ten phonon energies were 37% too low, largely as they leave out the ions beyond the cell.", "light": "Missed. All 16 energies were too low, by 0.45 eV on average (17%; DD-r²SCAN's missed by 12% and HISS's by 11%) and by up to 1.3 in ZnO, though changes over 0.2 eV within a host all had the right sign. Ten widths in GaN were within 11% on average, but their order was unreliable.", "cross_sections": "Missed badly. 30 of 44 got a value. The 16 that release under three times their relaxation energy were off by a median factor of 10, and by up to 10⁵. The other 14 were off by a median factor of about 6,000, and by up to 10¹⁰ or more, nearly all too low, as were all 7 at attractive centres.", "barriers": "Missed. The cross-sections' own had a value for only 11, which missed by 0.02 eV on average, or as much as their size. Of the 16 classical barriers on the curves, 8 were under 0.1 eV, and the rest were 0.12 to 2.3 eV. So a high barrier or a small cross-section here doesn't show that the real capture is slow."}, "known_error": "A random sample, of 69 levels of 25 defects, was repeated in HSE06 in a cell about twice as large, at one k-point. In gaps over 2 eV the levels moved by 0.3% of the gap on average, the relaxation energies by 1.5% of their mean and the barriers by 5% of theirs. In narrower gaps those were 1.3%, 7% and 27%, the last mostly in a few cases. Cross-sections typically moved under twofold, but at worst by over 10⁵ (in Ge). By the later, fuller set of those repeats, about one in nine distances between the minima, and one in seven Huang–Rhys factors, moved by 10% or more. Searching 26 crossings in all coordinates changed their barriers by about 20% of their mean, and lowered 5 by over 0.1 eV. In a small cell, VASP's HSE06 repeated 172 sums of the two relaxation energies to 0.3% of their mean in the wider gaps, and to 0.5% in the narrower. In one more it ended in another electronic state, and was 55% higher. A barrier that rests on an extended curve is rough. Searching 61 defects again, with three times the random moves, found a lower state at 7 of their 183 stable charges (4%).", "definitions": "Q is the mass-weighted distance along the straight line from the higher charge's minimum (x = 0) to the lower's (x = 1). A charge's relaxation energy is its energy at the other's structure above its own minimum. Its phonon energy is from the cell's curvature along Q about that minimum, and its Huang–Rhys factor counts the phonons in its relaxation. A barrier on the curves is the least classical energy at which the two states meet, with the carrier at its band's edge. Tunnelling or a crossing off the line can make a real activation energy far lower, and a repulsive centre's field adds to it. Marcus's is (released − λ)²/4λ, for the mean relaxation energy λ, where the two are within twofold. A capture is inverted if it releases more than the final charge's relaxation energy. Light's energies are vertical ones, between the level and that band's edge. They're given where they lie in the gap and both charges keep the carrier on the defect, and don't show that it glows. A width is at half height, for a Gaussian. It takes one vibration along the line for all those in the cell, and so is narrower than they would give wherever soft and stiff ones both take part. A cross-section is for direct capture by many phonons alone, into one final structure, and is the coefficient over √(3kT/m), with the density-of-states mass. It leaves out capture through excited or hydrogen-like states, other vibrations, Auger capture and light, so a real one can be far larger. The carrier is taken to be in its band, though many oxides trap holes by themselves. A host's atom between the sites, with an empty site beside it, has sometimes just swung aside by about 1 Å, with its bonds whole. A small v is a vacancy.", "notes_with_values_in_HSE06_unless_they_name_another_method": ["Some of these results are doubtful; see the notes after them."], "band_gap_eV": {"HSE06": 5.77, "DD-r²SCAN": 6.95, "HISS": 6.62, "r²SCAN": 4.99}, "level_above_valence_band_eV": {"HSE06": 2.58, "DD-r²SCAN": 3.22, "HISS": 3.15, "r²SCAN": 2.02}, "distance_between_the_minima_u½Å": {"HSE06": 1.03, "DD-r²SCAN": 1.04, "HISS": 1.05, "r²SCAN": 0.99}, "longest_move_of_an_atom_Å": {"HSE06": 0.1, "DD-r²SCAN": 0.1, "HISS": 0.1, "r²SCAN": 0.09}, "part_of_each_relaxation_energy_from_ions_beyond_the_cell_eV": 0.21, "states": [{"charge": -2, "net_spin_μB": 1, "structure_in_HSE06": "One Mg lies on a 4-fold site of Si, with 4 N at 1.93 to 1.98 Å. One Al lies on a 4-fold site of Si, with 4 N at 1.82 to 1.83 Å. Those two atoms are 3.13 Å apart.", "relaxation_energy_eV": {"HSE06": 0.84, "DD-r²SCAN": 0.92, "HISS": 0.96, "r²SCAN": 0.73}, "phonon_energy_meV": {"HSE06": 69, "DD-r²SCAN": 72, "HISS": 73, "r²SCAN": 67}, "Huang_Rhys_factor": {"HSE06": 11.0, "DD-r²SCAN": 11.0, "HISS": 12.0, "r²SCAN": 9.3}}, {"charge": -3, "net_spin_μB": 0, "structure_in_HSE06": "One Mg lies on a 4-fold site of Si, with 4 N at 1.91 to 1.96 Å. One Al lies on a 4-fold site of Si, with 4 N at 1.74 to 1.85 Å. Those two atoms are 3.00 Å apart.", "relaxation_energy_eV": {"HSE06": 0.92, "DD-r²SCAN": 0.98, "HISS": 1.01, "r²SCAN": 0.85}, "phonon_energy_meV": {"HSE06": 78, "DD-r²SCAN": 80, "HISS": 81, "r²SCAN": 77}, "Huang_Rhys_factor": {"HSE06": 11.0, "DD-r²SCAN": 11.0, "HISS": 11.0, "r²SCAN": 10.0}}], "electron_capture": {"reaction": "Al_Si–Mg_Si(-2) + e⁻ → Al_Si–Mg_Si(-3)", "centre": "repulsive", "energy_released_eV": {"HSE06": 3.19, "DD-r²SCAN": 3.73, "HISS": 3.47, "r²SCAN": 2.97}, "Marcus's_barrier_eV": {"HSE06": 1.51, "DD-r²SCAN": 2.04, "HISS": 1.58, "r²SCAN": 1.51}, "emitted_light_eV": {"HSE06": 2.27, "DD-r²SCAN": 2.75, "HISS": 2.47, "r²SCAN": 2.12}, "its_width_at_0_K_eV": {"HSE06": 0.67, "DD-r²SCAN": 0.69, "HISS": 0.7, "r²SCAN": 0.65}, "absorbed_light_that_frees_the_carrier_eV": {"HSE06": 4.03, "DD-r²SCAN": 4.64, "HISS": 4.43, "r²SCAN": 3.69}, "doubts_on_the_cross_section": "In HSE06 the capture releases over three times its relaxation energy, where one vibration gives far too little, and other routes usually take over. The coupling along the line is very weak, as it is where symmetry forbids it, so other vibrations, or a band just past the edge, may carry the capture. A point charge overstates the repulsion of so heavy or weakly screened a carrier.", "direct_multiphonon_cross_section_at_300_K_cm²": {"HSE06": "under 1e-24", "DD-r²SCAN": "under 1e-24", "HISS": "under 1e-24", "r²SCAN": "under 1e-24"}, "in_HSE06": {"coupling_eV_per_u½Å": 0.0003, "coupling_taken_at": "Al_Si–Mg_Si(-3)", "Sommerfeld_factor_at_300_K": 1.1e-05}}, "hole_capture": {"reaction": "Al_Si–Mg_Si(-3) + h⁺ → Al_Si–Mg_Si(-2)", "centre": "attractive", "energy_released_eV": {"HSE06": 2.58, "DD-r²SCAN": 3.22, "HISS": 3.15, "r²SCAN": 2.02}, "barrier_rests_on_an_extended_curve_in": "HSE06, DD-r²SCAN, HISS and r²SCAN", "Marcus's_barrier_eV": {"HSE06": 0.82, "DD-r²SCAN": 1.37, "HISS": 1.2, "r²SCAN": 0.48}, "emitted_light_eV": {"HSE06": 1.74, "DD-r²SCAN": 2.31, "HISS": 2.19, "r²SCAN": 1.29}, "its_width_at_0_K_eV": {"HSE06": 0.62, "DD-r²SCAN": 0.66, "HISS": 0.68, "r²SCAN": 0.55}, "absorbed_light_that_frees_the_carrier_eV": {"HSE06": 3.5, "DD-r²SCAN": 4.2, "HISS": 4.16, "r²SCAN": 2.87}, "doubts_on_the_cross_section": "In HSE06 the capture releases over three times its relaxation energy, where one vibration gives far too little, and other routes usually take over. An attractive centre often captures much faster through its hydrogen-like states.", "direct_multiphonon_cross_section_at_300_K_cm²": {"HSE06": 6.7e-19, "DD-r²SCAN": 1.9e-21, "HISS": 1.7e-20, "r²SCAN": 5.8e-17}, "its_range_among_the_hybrids_in_decades": 2.5, "in_HSE06": {"coupling_eV_per_u½Å": 0.05, "coupling_taken_at": "Al_Si–Mg_Si(-2)", "Sommerfeld_factor_at_300_K": 62.0, "coefficient_at_300_K_cm³_per_s": 7.8e-12, "cross_section_cm²": {"150 K": 9.6e-19, "450 K": 9.3e-19}, "its_activation_energy_near_300_K_eV": 0.0}}, "agreement_between_methods": {"the_level_lies": {"in the gap's lower half": "HSE06, DD-r²SCAN, HISS and r²SCAN"}, "the_lower_barrier_on_the_curves_is": {"neither, within 0.05 eV or both too high": "HSE06 and DD-r²SCAN", "the electron's": "HISS", "the hole's": "r²SCAN"}, "the_electron's_capture_is": {"inverted": "HSE06, DD-r²SCAN, HISS and r²SCAN"}, "the_hole's_capture_is": {"inverted": "HSE06, DD-r²SCAN, HISS and r²SCAN"}, "range_of_λ_among_the_hybrids_as_percent_of_its_mean": 11}, "atoms_in_HSE06": {"orbital_that_takes_the_carrier": "By Löwdin's projections at x = 0.5 and one k-point, which can make like atoms differ, it has 70% on N4 (mostly p), 6% on N9 (mostly p) and 6% on N10 (mostly p), and 2% on the half of the atoms that is furthest from the defect.", "bonds_and_near_distances_that_change_most_Å_from_-2_to_-3": ["Si1–N4 1.695 → 1.601", "N4–Al1 1.831 → 1.741", "N4–Mg1 1.979 → 1.906", "Si1–N12 1.730 → 1.765", "Si1–N11 1.730 → 1.766", "Si1–N8 1.732 → 1.767"], "columns": "atom | place at x = 0, in Å from the defect's middle | move to x = 1, in Å | moments at x = 0 and 1, in μB | Bader charges likewise", "nearest_atoms": ["Mg1 | 0.58 -1.46 0.00 | 0.00 0.09 0.00 | 0.02 0.00 | 1.70 1.70", "Al1 | -0.58 1.46 0.00 | 0.07 -0.03 0.00 | 0.03 0.00 | 2.51 2.51", "N1 | -0.56 2.40 1.55 | -0.03 0.00 0.01 | 0.01 0.00 | -2.40 -2.41", "N2 | -0.56 2.40 -1.56 | -0.03 0.00 -0.01 | 0.01 0.00 | -2.40 -2.41", "N3 | -1.99 0.30 0.00 | 0.00 0.01 0.00 | 0.00 0.00 | -2.41 -2.41", "N4 | 0.97 0.48 0.00 | -0.01 0.01 0.00 | 0.68 0.00 | -1.75 -2.38", "N5 | -0.29 -1.92 1.66 | 0.01 0.00 0.00 | 0.00 0.00 | -2.39 -2.39", "N6 | -0.30 -1.92 -1.66 | 0.01 0.00 0.00 | 0.00 0.00 | -2.39 -2.39", "N7 | 2.38 -2.16 0.00 | -0.01 -0.02 0.00 | 0.00 0.00 | -2.38 -2.38", "Si1 | 2.56 1.09 0.00 | -0.09 -0.04 0.00 | 0.06 0.00 | 3.19 3.18", "N8 | 2.37 2.81 0.01 | 0.02 0.00 0.00 | 0.00 0.00 | -2.41 -2.41", "N9 | 0.86 0.34 2.86 | 0.00 0.00 0.09 | 0.05 0.00 | -2.36 -2.39", "N10 | 0.86 0.34 -2.86 | 0.00 0.00 -0.10 | 0.05 0.00 | -2.36 -2.39", "N11 | 3.34 0.60 -1.46 | 0.01 0.00 0.00 | 0.01 0.00 | -2.39 -2.40", "N12 | 3.34 0.60 1.46 | 0.01 0.00 0.00 | 0.01 0.00 | -2.39 -2.40"]}, "curves_in_HSE06": {"columns": "x | Q in u½Å | the cell's energy in eV above its own minimum, of Al_Si–Mg_Si(-2) | of Al_Si–Mg_Si(-3). Brackets mark a point that the curve leaves out, as one charge's electrons are changing their state there or before it, and a dash one that wasn't obtained.", "points": ["-2.16 | -2.23 | 2.585 | 6.104", "-1.56 | -1.61 | 1.388 | 4.177", "-1.00 | -1.03 | 0.590 | 2.659", "-0.47 | -0.49 | 0.135 | 1.494", "0.00 | 0.00 | 0.000 | 0.711", "0.25 | 0.26 | 0.039 | 0.407", "0.50 | 0.52 | 0.157 | 0.184", "0.75 | 0.77 | 0.355 | 0.047", "1.00 | 1.03 | 0.635 | 0.000", "1.43 | 1.48 | 1.303 | 0.149", "1.87 | 1.92 | (1.991) | 0.613", "2.29 | 2.37 | – | 1.414", "2.73 | 2.81 | – | 2.617"]}, "host_crystal": {"primitive_cell_Å": ["0.0000 0.0000 -2.9061", "3.8027 -6.5865 0.0000", "-7.6055 0.0000 0.0000"], "supercell_matrix": [[0, 2, 1], [0, 1, -1], [-4, -1, 0]], "nearest_image_Å": 13.2, "means_over_directions_in_r²SCAN": {"optical_permittivity": 4.02, "static_permittivity": 7.75, "mean_longitudinal_optical_phonon_meV": 130}, "masses_of_one_band_and_valley_in_HSE06": {"electron": {"density_of_states": 0.71, "harmonic_mean": 0.47}, "hole": {"density_of_states": 1.0, "harmonic_mean": 0.96}}}, "notes_on_the_results": {"notes_with_values_in_HSE06_unless_they_name_another_method": ["This Al_Si–Mg_Si(-3) lies 0.04 eV above the lowest that was found at that charge. The level between the two charges' lowest states is at 2.54 eV from the valence band's edge.", "In the search for starts this pair at -2 and -3 lay above its separated parts at every Fermi level, so there it isn't bound, and would last only while they can't move."]}, "run_times": ["HSE06 relaxation and search for lower electronic states in our DFT code, 3 runs (168 atoms): 17 to 25 s each on one H100.", "HSE06 in our DFT code: both charges' relaxations, the points of both curves, and the searches for lower electronic states (168 atoms): 126 s on one H100.", "HSE06 relaxation of the perfect supercell, and band edges in the primitive cell, in our DFT code (168 atoms): 27 s on one H200.", "HSE06 electron–phonon couplings with the band edges in our DFT code (168 atoms): 104 s on one H100.", "DD-r²SCAN in our DFT code: both charges' relaxations, the points of both curves, and the searches for lower electronic states (168 atoms): 150 s on one H100.", "DD-r²SCAN relaxation of the perfect supercell, and band edges in the primitive cell, in our DFT code (168 atoms): 17 s on one H200.", "HISS in our DFT code: both charges' relaxations, the points of both curves, and the searches for lower electronic states (168 atoms): 185 s on one H100.", "HISS relaxation of the perfect supercell, and band edges in the primitive cell, in our DFT code (168 atoms): 37 s on one H200.", "r²SCAN in our DFT code: both charges' relaxations, the points of both curves, and the searches for lower electronic states (168 atoms): 571 s on 32 vCPUs (AMD EPYC 9755).", "r²SCAN relaxation of the perfect supercell, and band edges in the primitive cell, in our DFT code (168 atoms): 12 s on 32 vCPUs (AMD EPYC)."]}